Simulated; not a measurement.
{"formula": "CrPd3Au2", "space_group": "Cmmm", "property": "magnetic moments under pressure", "method": {"name": "r²SCAN, from cells of slightly less and more volume with the shape and atoms relaxed, at 0 K", "program": "dft", "known_error": "In our tests of r²SCAN on three strongly magnetic metals, the net moment's fall with pressure was within 12% of the measured one in two of them, but three times too small in YFe₂, and in 29 crystals whose d ln m/d ln V was 1 or more, another meta-GGA found no magnetic order in half, and typically differed by a factor of two in the rest."}, "notes": ["The values leave out spin–orbit coupling.", "The remaining notes are on the crystal's structure and ground state.", "r²SCAN puts the magnetic metals Cr, Fe and Co too low in energy beside many of their compounds, so one that has been made can seem unstable, most of all where that element is among its competing phases.", "r²SCAN can give a metal moments that are too large, or that the real one lacks, and can choose the wrong order."], "values": {"log_moment_slope_with_log_volume": 0.49, "hydrostatic_bulk_modulus_GPa": 161}, "structure": {"cell": {"a": 3.997, "b": 12.071, "c": 3.905}, "sites": [["Cr", "2a", 0, 0, 0], ["Pd", "2c", 0.5, 0, 0.5], ["Pd", "4j", 0, 0.1638, 0.5], ["Au", "4i", 0, 0.337, 0]], "relaxed_in": "r²SCAN", "starting_structure": "a guess, made by putting other elements into another crystal's structure, and relaxing or resizing it with learned potentials"}, "ground_state": {"method": "r²SCAN", "program": "dft", "energy_above_hull_meV_per_atom": 1, "magnetic_order": "antiferromagnetic"}, "notes_on_the_results": {"notes": ["With 2% less and more volume (steps of 0.02 in ln V), and the shape and atoms relaxed, in the same magnetic order, the pressure changes by +3.41 and −3.04 GPa, which is a bulk modulus of 161 GPa. Each 1% of volume changes a by 0.33%, b by 0.37% and c by 0.30%.", "The integral of the spin density's size, which is 0.69 μB per atom, changes by −0.99% when squeezed and by +0.98% when stretched, so d ln m/d ln V is 0.49."]}, "run_times": {"this_property": ["r²SCAN relaxation in a fixed cell, 7 runs (12 atoms, 486 k-points, spin-polarised): from 31 s (1 step) to 60 s (4 steps) on 16 vCPUs (AMD EPYC), summing to 5.2 min."]}}